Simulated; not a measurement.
{"formula": "YTi2Ni9", "space_group": "P4/mmm", "property": "optical response and colour of a metal", "method": {"name": "r²SCAN", "program": "dft", "known_error": "In our tests on 21 metals, its reflectance near 633 nm missed the measured one by 4 percentage points in the median, but by 19 to 28 in copper, TiN and AuAl₂, and in an earlier test by 38 in VN."}, "notes": ["The spectrum is that of independent particles, without local fields or spin–orbit coupling. The free electrons' damping isn't calculated, but taken as 0.1 eV. The transitions between bands are smeared by 0.1 eV, and their lifetimes, which would smooth peaks and dips, are left out.", "A reflectance is a flat surface's at normal incidence, and the colour is that of its mirror reflection in daylight. They and ε are means over polarisations. The film is free-standing and has that mean ε, and the sunlight is AM1.5G. The sphere is far smaller than the wavelength, and a value for a range is a mean over photon energy.", "The lowest plasmon is taken as the first energy at which ε₁ rises through zero with an ε₂ under 2, or under 5 if that zero is sharp. The strongest peak of energy loss can lie far higher. Over 8 eV ε₁ often grazes zero, so the plasmon can be many eV wide, and another zero could have counted. Its energy hasn't been tested against measurement."], "structure": {"cell": {"a": 3.662, "c": 10.921}, "sites": [["Y", "1a", 0, 0, 0], ["Ti", "2g", 0, 0, 0.3396], ["Ni", "1c", 0.5, 0.5, 0], ["Ni", "2e", 0, 0.5, 0.5], ["Ni", "2h", 0.5, 0.5, 0.342], ["Ni", "4i", 0, 0.5, 0.1859]], "relaxed_in": "r²SCAN", "starting_structure": "a guess, made by putting other elements into a known structure and scaling its cell"}, "values": {"unscreened_plasma_energy_of_free_electrons_eV": 2.99, "polarisation_of_plasmon_and_onset": "none, as they are those of the mean ε", "lowest_plasmon_eV": 14.52, "interband_onset_eV": null, "reflectance_percent": {"450 nm": 64, "550 nm": 64, "633 nm": 64, "650 nm": 65}, "permittivity_at_633_nm": {"ε1": 1.5, "ε2": 43}, "interband_ε2": {"0.5 eV": 7.6, "0.75 eV": 9.8, "1 eV": 23, "1.25 eV": 44, "1.5 eV": 43, "2 eV": 41, "3 eV": 23, "5 eV": 7.1}, "colour_CIELAB": {"L*": 84, "a*": 0, "b*": 0, "C*": 0}, "sunlight_absorbed_by_an_opaque_piece_percent": 39, "daylight_through_a_10_nm_film_percent": 10, "width_of_hyperbolic_range_eV": 0.0, "absorption_of_a_small_sphere_in_water_um2_per_um3": {"400 to 700 nm": 8.3, "700 to 1350 nm": 2.0}, "mean_interband_ε2_from_800_to_2500_nm": 26}, "ground_state": {"method": "r²SCAN", "program": "dft", "energy_above_hull_meV_per_atom": 77, "magnetic_order": "none"}, "notes_on_the_results": {"notes": ["The free electrons' plasma energy is 2.99 eV (3.0 across c and 2.9 along c). The mean ε₁ first rises through zero at 0.48 eV, but with an ε₂ of 16 that is too damped to count as a plasmon. The lowest zero that is sharp, or has little loss, is the plasmon at 14.52 eV.", "Up to 8 eV, the mean ε₂ of the transitions between bands has a local peak of 52 at 1.8 eV. It is already over 1 at 0.3 eV, the lowest energy that is looked at, so no onset is given. A clear window, in which it stays under 1 just above the plasmon, is looked for only where the plasmon lies under 5 eV.", "At 633 nm, by axis, ε is −2.2 + 47i across c and 8.8 + 35i along c. Depending on the polarisation, it reflects 67% across c and 59% along c, a contrast of 8 points.", "The absorption of a small sphere of it in water has no strong, clear peak between 0.5 and 5 eV, but rises to 70 μm² per μm³ by 5 eV. The sphere's plasmon needs ε₁ near −3.5 and a small ε₂.", "From 1.92 eV to 2.27 eV, ε₁ is negative for one polarisation and positive for another. But to count as hyperbolic it has to be larger in size than ε₂ in both, and no such range is 0.05 eV wide. Within that stretch it comes nearest at 2.19 eV, where ε is −2.8 + 37i across c and 3.5 + 40i along c."]}, "run_times": {"this_property": ["r²SCAN single point with independent-particle optics (12 atoms, 392 k-points, 207 bands, k·p interpolation between the k-points): 4.0 min on 4 vCPUs (AMD EPYC)."]}}